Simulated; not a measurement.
{"formula": "Cr5Rh6As", "space_group": "Immm", "property": "Bader charges", "method": {"name": "r²SCAN, with Bader's analysis of the density", "program": "our DFT code", "known_error": "In our tests on over 100 crystals, our DFT code's and VASP's mean charges of an element differed by 0.01 e in the median, and by about 0.3 e at most, in perchlorates, where our DFT code's match a calculation with all the electrons."}, "notes": ["Sites are numbered by element in the order of the structure's list, and are given only where an element's atoms differ by 0.05 e or more.", "A Bader charge is not an oxidation state: in a salt it's usually smaller, and in an alloy it also counts how the atoms share the space.", "Our own script averages the atoms' charges, and gives any maximum of the density on a bond between two like atoms of a non-metal or metalloid to those atoms.", "Electrons between the atoms, as in an electride, count as an atom's unless the density has a maximum there.", "The remaining notes are on the crystal's structure and ground state.", "r²SCAN can give a metal moments that are too large, or that the real one lacks, and can choose the wrong order.", "r²SCAN's large moments on Cr made several metals' volumes over 5% too large in our tests."], "structure": {"cell": {"a": 3.98, "b": 6.979, "c": 11.81}, "sites": [["Cr", "2a", 0, 0, 0], ["Cr", "4i", 0, 0, 0.3114], ["Cr", "4j", 0.5, 0, 0.1512], ["Rh", "4h", 0, 0.2188, 0.5], ["Rh", "8l", 0, 0.2674, 0.1669], ["As", "2d", 0.5, 0, 0.5]], "relaxed_in": "r²SCAN", "starting_structure": "a calculated one from the Alexandria database"}, "values": {"mean_charges_e": {"Cr": 0.85, "Rh": -0.71, "As": 0.01}, "charges_of_unlike_sites_e": {"Cr1": 0.78, "Cr2": 0.91, "Cr3": 0.83, "Rh1": -0.66, "Rh2": -0.74}, "mean_basin_volumes_Å3": {"Cr": 10.4, "Rh": 16.5, "As": 13.4}}, "ground_state": {"method": "r²SCAN", "program": "our DFT code", "energy_above_hull_meV_per_atom": 0, "magnetic_order": "antiferromagnetic"}, "run_times": {"this_property": ["Our DFT code, r²SCAN single point with Bader charges (24 atoms, 270 k-points, spin-polarised): 1.9 min on 16 vCPUs (AMD EPYC)."]}}